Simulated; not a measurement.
{"formula": "Ta2Ga3", "space_group": "C2/m", "property": "orbital make-up of the electronic states", "method": {"name": "r²SCAN, with Löwdin's projections of the states", "program": "our DFT code", "known_error": "In our tests on 61 crystals, our DFT code and VASP agreed within 0.05 eV on a centre and 1 point on a share nine times in ten, but another choice of orbitals often changes a share by 10 to 60% of itself, and typically moves a centre by 0.1 eV, or by 0.3 for an early metal's d and 0.7 for a metal's p."}, "notes": ["Our DFT code projects the states on free atoms' orbitals, made orthogonal by Löwdin's method, and our own script averages over energy, so counts and shares are approximate.", "A shell's centre is the mean energy of the middle 80% of its filled states, over all its element's atoms, and its marks are the means around their 10% and 90% points. Its count includes its share of the bonds, so a formally empty shell has one too.", "Energies are from the Fermi level, and states are counted down to −17 eV. A shell may have gaps between its marks, so its centre is a mean and needn't be a level. Weight in a distant band can pull a mark far out, and the centre too.", "Densities of states are of both spins, and are converged to about 5%, except beside narrow peaks and in dips. Those at the Fermi level are averaged over about 0.1 eV, so beside a steep edge they take in its tail.", "The rest of the states lies in shells that aren't named, such as most elements' outer s, or in no orbital, as between the atoms. Most metals' empty p shells aren't projected on, so their neighbours' counts and shares take in part of that weight.", "These states are calculated without spin–orbit coupling, which would split Ta 5d."], "structure": {"cell": {"a": 9.346, "b": 3.642, "c": 6.386, "beta": 131.55}, "sites": [["Ta", "4i", 0.409, 0, 0.6255], ["Ga", "2a", 0, 0, 0], ["Ga", "4i", 0.1983, 0, 0.7935]], "relaxed_in": "r²SCAN", "starting_structure": "a calculated one from the Alexandria database"}, "values": {"filled_shells": {"Ta 5d": {"electrons_per_atom": 4.1, "centre_eV": -2.17, "lower_mark_eV": -5.9, "upper_mark_eV": -0.5}, "Ga 4s": {"electrons_per_atom": 1.0, "centre_eV": -6.67, "lower_mark_eV": -10.1, "upper_mark_eV": -2.2}, "Ga 4p": {"electrons_per_atom": 2.1, "centre_eV": -3.77, "lower_mark_eV": -8.5, "upper_mark_eV": -1.0}}, "states_at_the_fermi_level_per_eV_per_atom": 0.38, "mean_states_per_eV_per_atom_in_ranges_from_the_fermi_level": {"−1.5 to 0 eV": 0.65, "−0.3 to 0 eV": 0.42, "0 to 0.3 eV": 0.34, "0 to 1.5 eV": 0.37}, "shares_at_the_fermi_level_percent": {"Ta 5d": 63, "Ga 4p": 28, "Ga 4s": 5, "the rest": 4}, "states_at_the_fermi_level_per_eV_per_atom_of_its_element": {"Ta 5d": 0.6, "Ga 4s": 0.034, "Ga 4p": 0.18}}, "ground_state": {"method": "r²SCAN", "program": "our DFT code", "energy_above_hull_meV_per_atom": 98, "magnetic_order": "none"}, "notes_on_the_results": {"notes": ["Within 1.5 eV of the Fermi level the density of states, per eV and atom and averaged over about 0.1 eV, is highest (1.00) at −1.05 eV. It stays above half of that from −2.78 to −0.73 eV, which reaches beyond those 1.5 eV. Within 1.5 eV of the Fermi level it is lowest (0.19) at +0.45 eV."]}, "run_times": {"this_property": ["Our DFT code, r²SCAN single point with density of states (5 atoms, 11×11×11 k-mesh, 20×20×20 k-mesh for the density of states): 17 s on 16 vCPUs (AMD EPYC)."]}}